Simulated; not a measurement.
{"formula": "BiCo4O8", "space_group": "C2/m", "property": "magnetic ordering temperature, exchange couplings and magnons", "method": {"name": "r²SCAN+U (U = 2.3 eV on Co) fit to collinear orders' energies, with a classical Monte Carlo", "program": "The DFT code and UppASD 6.0.2", "known_error": "On oxides and fluorides with a U it was mostly too low, and came within a quarter of the measured ordering temperature for 7 of 9 in our first test but only 1 of 11 in a second, where it gave 0.1 to 2 times the measured one, and it was far too high for a ferromagnetic iodide."}, "notes": ["The couplings are from the energies of collinear orders, with the relaxed crystal held. 10 runs were made, in cells of up to 26 atoms. The k-meshes have 60 to 75 points.", "They are fitted to E = −Σ J e·e over pairs of unit vectors, so a positive J favours parallel spins. There are 5 couplings, out to 8.4 Å, which take in those of longer bonds. They have as many terms as there are energies, so nothing tests the fit.", "The Curie–Weiss temperature is much rougher than an ordering temperature, and can have the wrong sign where couplings compete.", "A coupling's neighbours are the number of such pairs that an atom of its first site has, on average.", "With the same couplings, quantum spins S would have mean-field and Curie–Weiss temperatures (S + 1)/S times as large as these classical ones.", "With a U the couplings and magnons may still be too strong. Classical spins order too low, which can hide that in the temperature.", "An element's sites are numbered as they come in the structure.", "The values leave out spin–orbit coupling.", "The remaining notes are on the crystal's structure and ground state.", "In our tests on oxides, the gap in r²SCAN with a U missed measured ones by 0.5 eV on average, and was about as often too wide as too narrow.", "r²SCAN+U can choose the wrong magnetic order, or give one to a crystal that really has none.", "With a U, an order of the d orbitals can distort a crystal far more than it really does."], "values": {"curie_temperature_K": 46, "mean_field_temperature_K": 63, "curie_weiss_temperature_K": 63, "model_keeps_the_order": true, "magnon_bandwidth_meV": 55, "spin_wave_stiffness_meV_Å2": 166, "exchange_stiffness_pJ_per_m": 0.44, "mean_spins_with_what_they_induce_μB": {"Co1": 1.0}, "chief_couplings": [{"pair": "Co1–Co1", "distance_Å": 5.62, "neighbours": 4, "J_meV": 3.04}, {"pair": "Co1–Co1", "distance_Å": 5.64, "neighbours": 2, "J_meV": 0.42}, {"pair": "Co1–Co1", "distance_Å": 6.38, "neighbours": 4, "J_meV": 0.42}, {"pair": "Co1–Co1", "distance_Å": 6.44, "neighbours": 2, "J_meV": 0.39}, {"pair": "Co1–Co1", "distance_Å": 8.44, "neighbours": 2, "J_meV": 0.45}]}, "structure": {"cell": {"a": 9.718, "b": 5.641, "c": 6.44, "beta": 121.09}, "sites": [["Bi", "2a", 0, 0, 0], ["Co", "2c", 0, 0, 0.5], ["Co", "2d", 0, 0.5, 0.5], ["Co", "4f", 0.25, 0.25, 0.5], ["O", "4i", 0.2219, 0, 0.6711], ["O", "4i", 0.2695, 0, 0.3181], ["O", "8j", 0.0209, 0.2459, 0.3185]], "relaxed_in": "r²SCAN+U (U = 2.3 eV on Co)", "starting_structure": "a calculated one from the Alexandria database"}, "ground_state": {"method": "r²SCAN+U", "program": "dft", "energy_above_hull_meV_per_atom": 110, "magnetic_order": "ferromagnetic"}, "notes_on_the_results": {"notes": ["All of one atom's couplings add up to: Co1 +16.4 meV.", "In the model this order is stable against every small turn, so no spiral, canting or other order lies lower.", "The magnons are from linear spin-wave theory without anisotropy. Their stiffness is the geometric mean of three principal values that run from 98 to 340 meV Å².", "The remaining notes are on the crystal's structure and ground state.", "The crystal's relaxation began in space group R-3m with 13 atoms in the primitive cell, and didn't keep that symmetry."]}, "run_times": {"this_property": ["r²SCAN+U single point, 10 runs (26 atoms, spin-polarised): from 19 s to 50 s (both of those: 64 k-points) on 16 vCPUs (AMD EPYC), summing to 4.8 min.", "UppASD, classical Heisenberg Monte Carlo temperature scan with the model's ground state and spin waves (1 spin and 7 couplings per cell, supercells of some thousands of spins): 16 s on 16 vCPUs (AMD EPYC).", "Together these used 82 vCPU-minutes."]}}